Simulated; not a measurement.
{"material": "amorphous Si₈₅Ca₁₅ oxide", "nominal_atomic_percent": {"Ca": 5.26, "O": 64.91, "Si": 29.82}, "how_its_cells_were_made": "The learned potential PET-MAD-S 1.6 cooled 6 melts of about 101 atoms (starting temperature 4000 to 4400 K) at 88 to 97 K/ps, with its pressure corrected to DFT's, to 45% of their starting temperature, and then to 300 K in a few ps. VASP, in r²SCAN+rVV10 without spin, then relaxed each glass's atoms and volume at 0 K. Springs kept the hot anions from pairing. So fast a quench leaves more disorder than a real glass has, and the composition may really crystallise or unmix.", "cell": "Number 1 of 6. One cell's values scatter about the glass's.", "atoms_in_the_cell": {"Ca": 5, "O": 65, "Si": 30}, "structure": {"method": "A learned potential's quench, last relaxed in r²SCAN+rVV10 by our DFT code.", "cubic_cell_side_angstrom": 11.266, "positions_angstrom": {"Ca": [[9.11, 7.78, 6.82], [7.84, 3.57, 6.68], [8.49, 3.69, 2.12], [10.37, 9.37, 10.68], [8.54, 0.01, 8.29]], "O": [[2.24, 1.42, 1.86], [5.65, 10.01, 4.34], [9.16, 1.13, 1.86], [8.84, 2.19, 8.58], [7.57, 8.69, 11.22], [7.69, 4.34, 9.42], [7.3, 10.56, 1.72], [2.19, 6.07, 5.68], [5.9, 9.2, 9.16], [8.5, 8.82, 8.84], [4.56, 4.35, 0.38], [3.39, 3.55, 5.83], [4.04, 2.48, 10.01], [5.18, 9.01, 1.01], [1.93, 7.31, 9.94], [1.27, 5.93, 2.11], [7.92, 0.11, 4.1], [2.08, 3.42, 0.31], [3.31, 9.56, 9.56], [2.82, 4.86, 9.62], [5.08, 0.06, 10.4], [1.14, 10.66, 6.46], [7.8, 8.82, 5.03], [3.99, 8.4, 3.24], [7.26, 8.08, 2.47], [8.71, 4.08, 4.26], [6.13, 4.59, 2.68], [11.05, 5.21, 4.25], [9.17, 6.32, 10.47], [0.07, 1.66, 0.34], [4.62, 11.06, 7.83], [0.32, 3.33, 2.28], [9.37, 0.11, 10.56], [2.22, 1.33, 5.07], [9.68, 9.95, 2.86], [0.77, 9.34, 8.71], [2.09, 4.23, 3.78], [0.71, 10.84, 3.8], [3.04, 10.08, 4.93], [9.96, 9.96, 7.07], [3.97, 11.01, 2.66], [0.33, 8.0, 6.48], [9.0, 2.73, 11.16], [7.0, 5.35, 0.47], [9.1, 6.83, 4.04], [4.81, 6.57, 1.53], [6.57, 6.54, 4.48], [0.99, 5.91, 7.98], [6.86, 10.9, 6.47], [4.28, 5.53, 4.27], [2.65, 7.93, 7.53], [0.61, 8.39, 2.93], [2.57, 7.98, 1.13], [0.29, 5.27, 10.46], [11.15, 7.43, 0.56], [9.93, 5.19, 1.45], [6.68, 2.14, 10.49], [4.11, 2.28, 3.52], [6.83, 6.81, 9.49], [6.17, 4.03, 5.38], [4.86, 1.68, 1.11], [0.28, 10.21, 1.08], [6.47, 1.83, 7.71], [4.78, 1.2, 5.71], [9.26, 5.59, 6.33]], "Si": [[1.11, 7.48, 1.7], [7.68, 5.69, 10.29], [1.75, 11.06, 5.02], [1.5, 5.79, 9.52], [9.51, 5.36, 4.75], [7.2, 8.4, 9.65], [6.78, 9.09, 1.31], [5.65, 0.73, 6.97], [9.77, 1.3, 0.28], [7.67, 7.55, 3.94], [3.63, 2.14, 5.07], [3.79, 1.3, 2.27], [5.84, 5.08, 4.28], [10.44, 5.95, 0.19], [8.56, 11.08, 2.62], [2.99, 4.87, 4.94], [5.58, 5.21, 1.28], [1.17, 2.44, 1.22], [4.15, 9.9, 3.81], [2.22, 8.56, 8.97], [8.04, 2.77, 9.81], [5.19, 1.61, 10.79], [4.09, 7.99, 1.69], [0.22, 9.56, 7.14], [1.55, 6.93, 6.84], [7.07, 10.3, 4.98], [3.37, 3.78, 10.71], [0.06, 9.91, 2.61], [4.72, 10.29, 9.24], [0.73, 4.71, 3.06]]}}, "density": {"method": "The volume that VASP's r²SCAN+rVV10 gave after the learned potential's quench.", "known_error": "It was 4% from the measured density (root mean square) in 45 oxide glasses and dense films.", "g_per_cm3": 2.42}, "thermal_conductivity": {"method": "Calculated by the harmonic theory of Allen and Feldman, in r²SCAN+rVV10 without spin, by our plane-wave PAW DFT code. That relaxed the cell's atoms again at its volume, to 0.003 eV/Å, and found its force constants by perturbation theory, at 500 eV and Γ. They were interpolated to 4×4×4 wavevectors, with the long-ranged forces of the Born charges. A mode's diffusivity sums its couplings to the others by the heat flux, and we gave that sum's delta function a Gaussian's standard deviation of 1.4 meV, which is four spacings of the lower half of the modes. The modes have Bose–Einstein statistics, and the structure is frozen at every temperature. Anharmonicity, the long free paths of sound waves, any electrons' heat and a film's interfaces are left out.", "known_error": "It usually reads low, and it failed its check on films. For about 55 bulk oxide glasses at room temperature, it gave a median 0.8 of the measured value, and 0.65 to 1.1 for eight in ten. About a quarter of those were measured as diffusivities, which we multiplied by our own heat capacities. For 19 oxide and nitride films the median was 0.8 too, but that range was 0.5 to 1.6, and it predicted the changes between one laboratory's films no better than assuming none. In–Zn and In–Ga–Zn oxides read 0.45 to 0.75, and no oxide of Hf or Zr could be checked. Other temperatures are nearly unchecked, and the cold values can be much lower still, as Si₃N₄'s was at 100 K.", "cautions": ["Some of these results are doubtful; see the notes after them."], "at_300_k_w_per_m_k": 0.926, "along_x_y_and_z_at_300_k_w_per_m_k": [1.04, 0.93, 0.811], "by_temperature_w_per_m_k": {"100 K": 0.476, "150 K": 0.655, "200 K": 0.776, "250 K": 0.862, "300 K": 0.926, "400 K": 1.01, "500 K": 1.07, "600 K": 1.1}, "notes_on_the_results": {"cautions": ["In this cell, some interpolated modes away from Γ are imaginary, and are left out."]}}, "dielectric_response": {"method": "Perturbation theory in r²SCAN+rVV10 by our DFT code, on a shifted 2×2×2 mesh, with the ions' part from the harmonic modes at Γ. One soft mode can dominate that part in a cell.", "known_error": "These weren't themselves checked against measurements. In 356 oxide cells both constants were a median 2% above those of a method in VASP, whose static constant erred by about 25% against measured oxides. That one was 1.6 to 1.8 times too high for five of nine films with much La or Zr, and only 0.4 to 0.6 of the four highest measured constants, those of Nb₂O₅, SrTa₂O₆, LaLuO₃ and a bismuth borate.", "electronic_dielectric_constant": 2.31, "static_dielectric_constant": 5.63, "mean_born_charges_e": {"Ca": 2.34, "O": -1.66, "Si": 3.2}}, "run_times": ["r²SCAN+rVV10 relaxation, perturbation theory with a field and Allen–Feldman sums in our DFT code (100 atoms): 383 s on 16 vCPUs (AMD EPYC)."]}